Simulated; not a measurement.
{"formula": "Ba2Cu3ZnGe4", "space_group": "P-4m2", "property": "Bader charges", "method": {"name": "r²SCAN, with Bader's analysis of the density", "program": "our DFT code", "known_error": "In our tests on over 100 crystals, our DFT code's and VASP's mean charges of an element differed by 0.01 e in the median, and by about 0.3 e at most, in perchlorates, where our DFT code's match a calculation with all the electrons."}, "notes": ["Sites are numbered by element in the order of the structure's list, and are given only where an element's atoms differ by 0.05 e or more.", "A Bader charge is not an oxidation state: in a salt it's usually smaller, and in an alloy it also counts how the atoms share the space.", "Our own script averages the atoms' charges, and gives any maximum of the density on a bond between two like atoms of a non-metal or metalloid to those atoms.", "Electrons between the atoms, as in an electride, count as an atom's unless the density has a maximum there."], "values": {"mean_charges_e": {"Ba": 1.23, "Cu": -0.2, "Zn": 0.13, "Ge": -0.5}, "charges_of_unlike_sites_e": {"Cu1": -0.12, "Cu2": -0.24, "Ge1": -0.3, "Ge2": -0.3, "Ge3": -0.69}, "mean_basin_volumes_Å3": {"Ba": 24.5, "Cu": 16.4, "Zn": 16.1, "Ge": 22.2}}, "structure": {"cell": {"a": 4.382, "c": 10.566}, "sites": [["Ba", "2g", 0, 0.5, 0.25], ["Cu", "1a", 0, 0, 0], ["Cu", "2g", 0, 0.5, 0.6212], ["Zn", "1b", 0.5, 0.5, 0], ["Ge", "1c", 0.5, 0.5, 0.5], ["Ge", "1d", 0, 0, 0.5], ["Ge", "2g", 0, 0.5, 0.8713]], "relaxed_in": "r²SCAN", "starting_structure": "a calculated one from the Alexandria database"}, "ground_state": {"method": "r²SCAN", "program": "our DFT code", "energy_above_hull_meV_per_atom": 71, "magnetic_order": "none"}, "run_times": {"this_property": ["Our DFT code, r²SCAN single point with Bader charges (10 atoms, 432 k-points): 56 s on 4 vCPUs (AMD EPYC)."]}}